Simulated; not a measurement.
{"formula": "MnAu5Zn6", "space_group": "Immm", "property": "magnetocrystalline anisotropy and orbital moments", "method": {"name": "r²SCAN with spin–orbit coupling, in the projected form, by second variation, summed by tetrahedra", "program": "dft", "known_error": "On 20 ferromagnetic metals in our tests, given their measured structures and orders, it had the measured easy direction for 16 and the anisotropy constant within a factor of two for 10, but another order can reverse its sign. r²SCAN has no unique form for spins that can tilt. On 60 random magnets with small cells, in the DFT code but with smearing, older PAW data and coarser k-meshes, the spin–orbit part in its multicollinear form, which we trust less, differed from the projected form's by a median of 21%, and had the other sign for 6. In the projected form, second variation came within 10% of self-consistent runs for 56 of the 58 of those that had both."}, "notes": ["With so heavy an element, second variation can be a third off a self-consistent result.", "The anisotropy is for 0 K, and includes the dipolar energy. We haven't tested the orbital moments against measurements.", "An element's sites are numbered as they come in the structure.", "The remaining notes are on the crystal's structure and ground state.", "r²SCAN can give a metal moments that are too large, or that the real one lacks, and can choose the wrong order."], "caution": "Some of these results are doubtful; see the notes after them.", "values": {"anisotropy_constant_MJ_per_m3": 0.068, "anisotropy_energy_meV_per_magnetic_atom": 0.079, "easy_axis": "b", "hard_axis": "c", "direction_is_clear_of_the_k_point_error": false, "spin_magnetisation_T": 0.26, "orbital_moments_μB": {"spins along b": {"Mn": 0.005, "Au1": 0.006, "Au3": 0.019}, "spins along a": {"Mn": 0.0, "Au1": 0.005, "Au3": 0.016}}}, "structure": {"cell": {"a": 4.129, "b": 7.279, "c": 12.378}, "sites": [["Mn", "2a", 0, 0, 0], ["Au", "2d", 0.5, 0, 0.5], ["Au", "4i", 0, 0, 0.3221], ["Au", "4j", 0.5, 0, 0.1519], ["Zn", "4h", 0, 0.2365, 0.5], ["Zn", "8l", 0, 0.2581, 0.1666]], "relaxed_in": "r²SCAN", "starting_structure": "a calculated one from the Alexandria database"}, "ground_state": {"method": "r²SCAN", "program": "dft", "energy_above_hull_meV_per_atom": 27, "magnetic_order": "ferromagnetic"}, "notes_on_the_results": {"notes": ["Spin–orbit coupling is added to the collinear state by second variation. In r²SCAN the spin moments within atomic spheres are Mn 4.08, Au3 0.05 μB.", "The easiest direction comes out as b. Spins along a cost 0.079 meV per magnetic atom more, and along c, the hardest, 0.509. The barrier between the first two is K = 0.068 MJ/m³, to within about 0.109 from the k-points and how they are summed. K is too near its error, so which direction is easier isn't settled.", "In meV per magnetic atom, the energy along a less that along b is made of +0.116 from spin–orbit coupling in second variation with smearing, −0.009 from removing the smearing and −0.029 from the dipolar fields between the atoms (without a sample's shape). Half the change in each element's spin–orbit energy is Mn +0.265, Au −0.148, Zn +0.003. That splits what two elements cause together equally between them, and would add up to the first part if second order were exact.", "Orbital moments are means over a site's atoms, projected on orthogonalised (Löwdin) atomic orbitals, in second variation, and positive where parallel to the atom's spin.", "The anisotropy field 2|K|/M would be 0.65 T and the hardness 1.11, but no field, magnetic hardness or energy product is given as a value, since K's sign isn't settled.", "The dipolar part is summed over the spin density of the run without spin–orbit coupling. It leaves out each atom's field on itself, taking an atom to be all the points that lie nearest to it. With touching spheres as the atoms, it would be −0.028 meV per magnetic atom, in place of −0.029.", "In its projected form, r²SCAN sees the spin density only along the direction that is being tested, so a tilt of the spins away from that direction has no exchange field.", "The finest k-mesh has 6,075 points. The directions' energies are summed on it by tetrahedra, which have no smearing but converge more slowly with the k-mesh. The density, the spin and orbital moments and the elements' shares have a Gaussian smearing of 0.1 eV. The PAW data and the cutoff, of 528 eV, are the defaults of the DFT code."]}, "run_times": {"this_property": ["r²SCAN single point (12 atoms, 225 k-points, spin-polarised): 35 s on 8 vCPUs (Intel Xeon).", "NumPy and SciPy, dipolar sum over the spin density: 7 s on 8 vCPUs (Intel Xeon).", "r²SCAN single point with force-theorem magnetic anisotropy, continued from the converged state, 2 runs (12 atoms, 225 k-points, spin-polarised): 6.4 min (1,800-point k-mesh for the non-self-consistent bands) and 11 min (6,075-point k-mesh for the non-self-consistent bands) on 8 vCPUs (Intel Xeon).", "Together these used 2.5 vCPU-hours."]}}